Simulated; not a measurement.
{"what": "Modifying a surface, as before an etch: O replaced by 2 Cl, on bare rutile GeO₂(110)", "coverage": "4 exchanges in the cell, which is 3.7 per nm², or 2/3 for each (1×1) cell of the unreconstructed face", "series": "The coverage changes, through 1, 2, 3, 4 and 6 in the cell.", "method": "Plane-wave PAW DFT in our DFT code, with a smooth cutoff centred on 570 eV, a Γ-centred 2×2 mesh, a dipole correction, and Gaussian smearing of 0.02 eV, extrapolated to zero. Slabs and gases were relaxed in r²SCAN+rVV10. RPBE, rev-vdW-DF2 and HSE06 are single points on the r²SCAN+rVV10 structures and lattice, and of those only rev-vdW-DF2 has dispersion. The cell keeps the untreated lattice, so a modified layer can be strained. Energies have no zero-point, thermal or spin–orbit terms, and none is a barrier. Each slab's energy had a search for lower electronic states, spin-polarised ones included (a lighter one in HSE06). Each gas is the lowest of a few shapes, in each functional's own lowest spin, which needn't be the measured ground state.", "starting_surface": "Ge₄₈O₉₆, over 107.1 Å². The slab was cut from the bulk crystal, with 4 trilayers, of which the lowest 2 are held. Its back is bare and relaxed. Binding on this face changes with the number of layers. On the bare slab, split water is bound about 0.1 eV (7%) more weakly than with five or six.", "search": "Basin hopping with short anneals, on the learned potentials PET-MAD-XS and PET-MAD-S (1.6), which have no spin, tried 10,110 structures, with the added atoms on the surface, in its bonds and beneath it. The lowest structures at a lower coverage (repeated at other sites), at a neighbouring coverage (after a further search) and with other added elements were also tried here, first on a learned potential. The surface's own atoms could move, but none was added or lost beyond the exchange, which fixes only the net composition. A structure didn't count if a molecule had come off, if two like added atoms had bonded, if one lay among the held atoms, or if it stood over 6 Å above the starting top. DFT calculated 16 of them and relaxed 8, with PET-MAD-S choosing the optimiser's steps. The lowest in this cell needn't be the real surface's form, nor one that it can reach.", "known_errors": "This surface's values haven't been checked against measurements. On elemental metals, r²SCAN+rVV10 overbound 14 measured adatoms by a mean 12% of their bonds (0.41 eV), and RPBE erred by 5%. Against nine measured enthalpies of reactions among main-group gases, the bare electronic energies were off by a mean 2% (0.16 eV) in r²SCAN+rVV10, 8% in RPBE, 5% in rev-vdW-DF2 and 2% in HSE06. Against four of tungsten's fluorides, which also lack spin–orbit coupling, r²SCAN+rVV10 overbound by a mean 7% (0.9 eV). Removal energies haven't been checked against measurements, and aren't etch rates. They can jump by several eV between coverages, with how well the hole heals. Of about 1,600 whose remaining atoms another calculation also reached, a fifth were over 10% lower with the rest in its lowest known form. RPBE's removal energies can be far below the others'. In one test each on Si, TiN and HfO₂, relaxing the slabs in RPBE at its own volume raised them by 1, 5 and 19% (up to 0.65 eV), which closed under a fifth of that difference. A second search, twice as hard and from another seed, ended over 0.05 eV a cell above or below the first in 3 of 78 plain overlayers, and in 33 of 76 rebuilt layers. Those 33 differed by a median 3% of the mean reaction energy (0.04 eV), and four by over 10%. On the same structures and one k-point, VASP differed from our DFT code by a mean 0.7% in both 173 reaction energies (0.01 eV) and 100 removal energies (0.03 eV).", "lowest_structure_in_r²SCAN+rVV10": "The added atoms lie on the surface, and break none of its back bonds.", "reaction_energies_eV (negative is downhill)": [{"reaction": "O(surface) + 2 HCl(g) → 2 Cl(surface) + H₂O(g)", "mean_from_the_starting_surface": {"r²SCAN+rVV10": -0.82, "RPBE": 0.12, "rev-vdW-DF2": -0.65, "HSE06": -0.44}, "methods_on_its_sign": "they disagree, though the two with dispersion agree", "mean_from_3_to_4_in_the_cell": {"r²SCAN+rVV10": 0.12, "RPBE": 1.2, "rev-vdW-DF2": 0.23, "HSE06": 0.57}}, {"reaction": "O(surface) + Cl₂(g) → 2 Cl(surface) + 1/2 O₂(g)", "mean_from_the_starting_surface": {"r²SCAN+rVV10": -0.25, "RPBE": 0.67, "rev-vdW-DF2": 0.05, "HSE06": 0.22}, "methods_on_its_sign": "they disagree"}], "taking_off_an_atom": {"about": "The energy to take one atom of the surface into the gas, alone or with ligands from within 5 Å. PET-MAD-S ranked up to 12 unlike atoms that have enough within that reach, mostly with only their own and the nearest others, and DFT relaxed what the easiest of those left behind. That had no further search, so each value is an upper bound on its reaction's energy in this cell. A lone atom was taken from a modified site. Bonds and moves are net changes, since a like atom can drop into the hole. Only these products were tried.", "from_this_surface": [{"leaves_as": "GeCl₄(g)", "its_unpaired_electrons_in_r²SCAN+rVV10": 0, "energy_eV": {"r²SCAN+rVV10": 1.86, "RPBE": -1.93, "rev-vdW-DF2": 1.07, "HSE06": 0.2}, "methods_on_the_sign": "they disagree, though the two with dispersion agree", "bonds_cut": {"Ge–O": 4, "Ge–Cl": 4}, "its_ligands": "It had 2 of its 4 ligands, and took 2 from other atoms.", "atoms_tried": 5, "largest_move_of_the_rest_Å": 0.34}]}, "the_modified_layer": {"about": "All in r²SCAN+rVV10, as means over each group. For the surface's own atoms, two numbers are the values before and after the modification. Bonds are judged by distance. A back bond joins two of the starting surface's atoms, other than H and terminal groups, and counts as broken once it's 25% longer or another atom has gone into it. ICOHP (more negative for a stronger covalent bond, and not a bond energy) and the bond order ICOBI come from our DFT code's own, still provisional projection, and compare only between bonds of the same elements. Bader's charges are left out where their basins are in doubt. Löwdin's depend on the projection, and show only trends.", "added_atoms": [{"atoms": "4 Cl, bonded to 2 Ge", "height_over_those_Å": 1.77, "Bader_charge_e": -0.5, "Löwdin_charge_e": -0.07, "Cl–Ge": {"length_Å": 2.305, "ICOHP_eV": -4.38, "ICOBI": 0.52}}, {"atoms": "4 Cl, bonded to 1 Ge", "height_over_those_Å": 2.18, "Bader_charge_e": -0.55, "Löwdin_charge_e": -0.28, "Cl–Ge": {"length_Å": 2.192, "ICOHP_eV": -6.33, "ICOBI": 0.78}}], "lowest_and_highest_added_atom_over_the_starting_top_Å": [0.51, 1.04], "mean_distance_to_the_nearest_like_added_atom_Å": {"Cl": 3.26}, "the_surface's_atoms": [{"atoms": "8 Ge, bonded to 1 Cl of the added atoms", "rise_Å": 0.07, "Bader_charge_e": [2.54, 2.48], "change_of_Löwdin_charge_e": -0.13, "back_bonds_an_atom": {"before": 5.5, "kept": 5.0, "lost_in_the_exchange": 0.5}, "kept_back_bonds": {"to": "O", "length_Å": [1.893, 1.903], "ICOHP_eV": [-5.73, -5.49], "ICOBI": [0.55, 0.513]}}, {"atoms": "2 Ge, bonded to 2 Cl of the added atoms", "rise_Å": -0.19, "Bader_charge_e": [2.55, 2.43], "change_of_Löwdin_charge_e": -0.18, "back_bonds_an_atom": {"before": 6.0, "kept": 4.0, "lost_in_the_exchange": 2.0}, "kept_back_bonds": {"to": "O", "length_Å": [1.972, 1.865], "ICOHP_eV": [-4.6, -5.97], "ICOBI": [0.426, 0.556]}}], "broken_back_bonds_in_the_cell": 0}, "levels_eV": {"about": "The edges are the highest filled and lowest empty levels on the mesh, from the vacuum over the top face. The whole slab's are often states of its untreated back, so the upper half's take only levels with a third or more of their weight above about the starting slab's middle, and can jump by 1 eV or more as a level crosses that share. They are a thin slab's, which may be surface states, and aren't the bulk's ionisation energy or electron affinity.", "edges": {"r²SCAN+rVV10": {"before": {"whole_slab": [-8.27, -5.98], "upper_half": [-8.28, -5.98]}, "after": {"whole_slab": [-7.65, -5.85], "upper_half": [-7.65, -5.17]}}, "HSE06": {"before": {"whole_slab": [-9.12, -5.65], "upper_half": [-9.13, -5.65]}, "after": {"whole_slab": [-8.29, -5.5], "upper_half": [-8.29, -4.81]}}}, "rise_of_the_vacuum_level_over_the_held_atoms'_potential": {"r²SCAN+rVV10": 0.0, "RPBE": 0.08, "rev-vdW-DF2": -0.03, "HSE06": -0.02}}, "other_structures": {"others_that_r²SCAN+rVV10_relaxed_to_within_0.01_to_0.2_eV_a_cell": 2, "some_with_other_sites_or_bonds (which needn't be the next lowest)": [{"r²SCAN+rVV10_energy_above_this_one_eV_a_cell": 1.17, "added_atoms": "5 Cl bonded to 1 Ge; 3 Cl bonded to 2 Ge. Broken bonds of the surface's own: 4."}]}, "structure": {"about": "Relaxed in r²SCAN+rVV10, in Cartesian Å, and without its 102 deepest atoms.", "cell": [[10.619, 0.0, 0.0], [3.333, 10.083, 0.0], [0.0, 0.0, 31.0]], "added": ["Cl 11.23 4.42 14.96", "Cl 7.72 9.28 14.96", "Cl 8.68 2.30 14.96", "Cl 4.91 7.52 14.96", "Cl 11.62 8.40 14.48", "Cl 4.65 3.36 14.47", "Cl 2.25 1.62 14.44", "Cl 7.05 5.10 14.44"], "others": ["O 13.91 10.05 13.83", "O 9.34 6.75 13.83", "Ge 7.50 9.22 12.78", "Ge 11.11 4.22 12.78", "Ge 8.81 2.50 12.78", "Ge 5.13 7.58 12.78", "Ge 12.81 9.26 12.70", "Ge 10.44 7.54 12.70", "Ge 1.06 0.77 12.69", "Ge 8.24 5.95 12.69", "Ge 3.46 2.50 12.67", "Ge 5.84 4.22 12.67", "O 2.42 4.08 12.67", "O 4.63 1.02 12.67", "O 4.67 5.70 12.67", "O 6.88 2.64 12.67", "O 10.67 2.39 12.64", "O 7.01 7.42 12.64", "O 9.24 4.33 12.64", "O 5.62 9.39 12.64", "O 9.39 9.17 12.60", "O 8.27 0.69 12.60", "O 11.65 6.04 12.60", "O 3.24 7.63 12.60", "Ge 2.84 5.87 12.38", "Ge 6.46 0.85 12.38", "O 2.30 1.66 11.54", "O 7.00 5.06 11.54", "O 11.62 8.40 11.54", "O 4.65 3.36 11.53", "O 13.92 10.06 11.40", "O 9.33 6.74 11.40", "O 8.78 2.50 10.74", "O 5.13 7.55 10.74", "O 11.14 4.22 10.74", "O 7.50 9.26 10.74", "O 6.45 0.86 10.61", "O 2.84 5.86 10.61"]}, "run_times": ["r²SCAN+rVV10 relaxation of the starting surface in our DFT code, with other functionals' single points (144 atoms): 1,311 s on 16 vCPUs (Intel Xeon).", "r²SCAN+rVV10 relaxations of a gas in our DFT code, with other functionals' single points, 5 runs (2 to 5 atoms): 81 to 800 s each on 8 vCPUs (AMD EPYC).", "relaxations with the treatment undone, on the learned potential PET-MAD-S (1.6): 168 s on 16 vCPUs (AMD EPYC 9755).", "HSE06 single points in our DFT code, from r²SCAN+rVV10's states, 2 runs (144 to 148 atoms): 51 to 76 s each on one H100.", "basin hopping on the learned potentials PET-MAD-XS and PET-MAD-S (1.6), 3 runs (148 atoms): 3,678 to 6,513 s each on 16 vCPUs (AMD EPYC).", "r²SCAN+rVV10 relaxations of a coverage's candidates in our DFT code, with other functionals' single points (148 atoms): 3,070 s on 16 vCPUs (Intel Xeon 6975P-C).", "relaxations with a learned potential, and not DFT, 3 runs (148 atoms): 1 to 3 s each on one shared H100.", "r²SCAN+rVV10 relaxations of the surfaces that products leave behind, in our DFT code, with other functionals' single points (143 atoms): 991 s on 16 vCPUs (Intel Xeon 6975P-C)."]}